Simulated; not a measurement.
{"fragment": "CH3CCHC(CH3)O", "formula": "C5H7O", "face": "IrAl(110)", "about": "Part of a network of reactions for the thermal atomic layer deposition of IrAl on itself. The slab was cut from the crystal at rev-vdW-DF2's lattice (a = 3.006 Å), and is 6.5 Å thick, with its lowest 50% of atoms held and Al and Ir outermost. In rev-vdW-DF2 it had the lowest surface energy, by only 1 to 3%, of 8 endings of 5 low-index faces that aren't polar, each in its smallest cell, at chemical potentials midway between those of the film's equilibria with its two neighbouring solids. In rev-vdW-DF2's tests of this slab with Cl, CO and an adatom, a finer k-mesh than the energies' moved an energy of adsorption by up to 0.04 eV (2.2%), a wider cell (where the site was the same) by 0.02 eV (1.0%), and more held layers by 0.08 eV (4.1%), where the percentages are of those energies' mean size.", "method": "Plane-wave PAW DFT. rev-vdW-DF2 made the structures and vibrations, from starts that learned potentials proposed, and r²SCAN+rVV10, optB88-vdW and RPBE are single points on those structures. optB88-vdW is close kin to rev-vdW-DF2, so their agreement shows little, and RPBE has no dispersion, so it binds large fragments too weakly. A star marks what is adsorbed. Each fragment is alone in its cell on a clean face, where a film that grows is crowded and rough. Energies are electronic, with no zero-point energy unless they say so. The slab is Al32Ir32, with its lowest 32 atoms held, in a cell of 1.02 nm² by 25 Å, with a dipole correction. Its k-mesh is 2×2 shifted for structures and 3×3 for energies, which are extrapolated from a Gaussian smearing of 0.2 eV. Each energy had a search for lower electronic states. rev-vdW-DF2's also tested for a magnet, and the other methods have spin only where it found one. Free molecules and solids were relaxed in rev-vdW-DF2 too, in cells and meshes of their own, and each method has one cutoff for them and the slab. Atoms count as bonded within 1.22 times the sum of their covalent radii plus 0.1 Å, and hollows of different stacking aren't told apart. Wavenumbers are with the slab held still, so by the reduced mass the stretch of a bond to one of its atoms is too low, by up to about half where that atom is much the lighter.", "search": "The learned potential PET-MAD relaxed 112 starts, which were made by docking it at random sites. It then tried 96 changes to the lowest. Another learned potential relaxed 144 more starts. DFT relaxed 5 of the proposed structures.", "known_errors": ["Against 9 binding energies of H, O and small molecules on Ru, Rh and Ir, derived from measurements, the mean absolute error was 0.33 eV (29% of the mean size) in rev-vdW-DF2, 0.49 (43%) in r²SCAN+rVV10, 0.33 (29%) in optB88-vdW and 0.29 (25%) in RPBE. In rev-vdW-DF2, all of them were too strong. RPBE's error is mostly that of NH₃ and two alkanes, which it binds too weakly or not at all. In rev-vdW-DF2, 7 differences between them of over 0.2 eV (0.61 on average) were 25% off, and 100% had the right sign. So rev-vdW-DF2 missed our pass mark (0.2 eV and 25%, with differences under 50% off and 85% right in sign). Trends between faces are barely tested. No measured case had a halogen, a precursor or a large ligand, or was on Mo or a compound.", "A random 75 early fragments were searched again, about three times as hard and from another seed. In rev-vdW-DF2 that found a state over 0.1 eV lower (3% of a mean formation energy) in 6 of them, by at most 0.8 eV. The larger ones among them had had about 50 to 65 starts on PET-MAD, where later ones have 112."], "first_starts_that_became_something_else_on_PET-MAD": {"CH3CCC(CH3)O* + H*": 6, "cyclo[C(CH3)(O)C(CH3)CH]*": 1, "CH3C(O)CHCCH2* + H*": 1}, "formation_energy_eV": {"reaction": "5 CH4(g) + H2O(g) → CH3CCHC(CH3)O* + 7.5 H2(g)", "rev-vdW-DF2": 3.98, "r²SCAN+rVV10": 4.43, "optB88-vdW": 3.97, "RPBE": 5.95, "range": "1.98 eV, 43% of their mean size (0.46 eV without RPBE)", "signs": "agree"}, "in_rev-vdW-DF2": {"bonded": "C to 1 Ir (×3); O to 1 Al", "bonds_to_the_slab_Å": {"C5–Ir(s)": [1.94], "C6–Ir(s)": [2.23], "C8–Ir(s)": [2.33], "O13–Al(s)": [1.82]}, "own_bonds_Å": {"C1–C5": 1.49, "C5–C6": 1.47, "C6–C8": 1.46, "C8–C9": 1.51, "C8–O13": 1.35}, "bader_charge_e": -0.85, "bader_charges_e": {"C1": 0.01, "C5": -0.17, "C6": -0.14, "C8": 0.55, "C9": 0.03, "O13": -1.3}, "work_function_eV": {"clean": 5.22, "with_it": 4.44}, "d_band_centre_of_the_bonded_atoms_when_clean_eV": -1.69, "largest_move_of_a_slab_atom_Å": 0.26, "poses_and_their_eV_above_it_on_the_structures_mesh": [["C to 1 Ir (×3); O to 1 Al", 0.0], ["C to 1 Ir; O to 1 Al and 1 Ir", 0.3], ["C to 1 Ir (×2); O to 2 Al and 1 Ir", 0.33]], "structure_Å": "C1 0.00 0.00 2.95; H2 -0.52 -0.94 2.72; H3 0.91 -0.20 3.55; H4 -0.66 0.62 3.59; C5 0.32 0.80 1.73; C6 1.16 1.99 1.93; H7 2.06 1.87 2.56; C8 0.52 3.29 2.03; C9 1.14 4.32 2.95; H10 2.23 4.28 2.94; H11 0.77 4.11 3.98; H12 0.81 5.33 2.69; O13 -0.82 3.39 1.91; Ir(s) -0.22 0.56 -0.11; Ir(s) 1.48 2.93 -0.06; Al(s) -1.30 3.00 0.21"}, "run_times": ["a search for a fragment's poses with the learned potential PET-MAD (77 atoms): 722 s on 16 vCPUs (Intel Xeon).", "relaxations with a learned potential, and not DFT (77 atoms): 24 s on one shared H100.", "rev-vdW-DF2 relaxation of a slab, 6 runs (64 to 77 atoms): 18 to 905 s each on 16 vCPUs (AMD EPYC, Intel Xeon).", "rev-vdW-DF2 single point on a slab, with a search for lower electronic states, 3 runs (64 to 77 atoms): 13 to 531 s each on 16 vCPUs (AMD EPYC, Intel Xeon).", "r²SCAN+rVV10 single point on a slab, with a search for lower electronic states, 2 runs (64 to 77 atoms): 79 to 101 s each on 16 vCPUs (AMD EPYC).", "optB88-vdW single point on a slab, with a search for lower electronic states, 2 runs (64 to 77 atoms): 30 to 54 s each on 16 vCPUs (AMD EPYC, Intel Xeon).", "RPBE single point on a slab, with a search for lower electronic states, 2 runs (64 to 77 atoms): 19 to 33 s each on 16 vCPUs (AMD EPYC, Intel Xeon).", "rev-vdW-DF2 force constants of an adsorbate by finite differences in the DFT code, 3 runs (77 atoms): 267 to 419 s each on 16 vCPUs (AMD EPYC, Intel Xeon)."]}